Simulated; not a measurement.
{"formula": "HfOS", "space_group": "P2_13", "property": "point defect", "of": {"defect": "S vacancy"}, "method": {"name": "DD-RSH-CAM supercell at one k-point, with the atoms held where r²SCAN left them after a search in PBEsol, and corrected for its size", "program": "VASP 6.6.1, with our DFT code for the band gap and the permittivities, and pydefect 0.10.1 for the correction", "known_error": "Seven anion vacancies' levels were 0.2 eV from measured ones on average."}, "notes": ["Charges from +2 to 0 were calculated, in a supercell of 48 atoms whose images lie 9.8 Å apart. There, at one mean-value k-point, away from Γ, VASP relaxed six defect structures with PBEsol, and then, with r²SCAN, the best at each charge that the defect held. A relaxation stops, often at its first step in the second functional, once it is predicted to gain under 4 meV more in the first or 8 meV in the second, and that gain is counted. One that runs out of steps may have up to 50 meV left. The size correction (after Kumagai and Oba) uses a static permittivity of 15.4.", "The remaining notes are on the crystal's structure and ground state.", "The gap in r²SCAN is typically 20 to 30% too narrow, by our tests.", "With spin–orbit coupling a gap in r²SCAN is usually too narrow, so it needn't be nearer the real one than the gap without."], "caution": "Some of these results are doubtful; see the notes after them.", "structure": {"cell": {"a": 5.681}, "sites": [["Hf", "4a", 0.32, 0.32, 0.32], ["O", "4a", 0.9048, 0.9048, 0.9048], ["S", "4a", 0.5812, 0.5812, 0.5812]], "relaxed_in": "r²SCAN", "starting_structure": "a calculated one from the Materials Project"}, "values": {"host_band_gap_eV": 4.36, "stable_charges": [2, 1, 0], "further_charges_may_be_stable": true, "transition_levels": [{"charges": "+2/+1", "above_valence_band_eV": 2.52, "below_conduction_band_eV": 1.85}, {"charges": "+1/0", "above_valence_band_eV": 2.91, "below_conduction_band_eV": 1.45}]}, "ground_state": {"method": "r²SCAN", "program": "our DFT code", "energy_above_hull_meV_per_atom": 0, "magnetic_order": "none"}, "notes_on_the_results": {"notes": ["VASP then ran DD-RSH-CAM on three of the defect's structures and on the perfect cell, with the atoms held. Those are the states that were stable in r²SCAN or might become so, and the hybrid hasn't tested any other charge. The valence-band top is the perfect cell's highest level, moved by r²SCAN's step from its k-point to the true top, and the gap of 4.4 eV is DD-RSH-CAM's by our DFT code. These values leave out spin–orbit coupling, which narrows the ground state's gap by 0.11 eV. DD-RSH-CAM's share of exact exchange falls from 100% at short range to 15% at long range, which is the inverse of the crystal's electronic permittivity, and is half way between at 0.3 Å. Where a band edge is made of d levels whose shell isn't full, DD-RSH-CAM's gap can be far too wide: by 1 to 3 eV in the monoxides from MnO to NiO (Liu et al., 2020, J. Phys.: Condens. Matter 32, 015502). In our tests it is 0.7 eV too wide in TiO₂, whose shell is empty, and in LiCoO₂, whose cobalt has no moment, it is 6.5 eV where HSE06 gives 4.2.", "As the Fermi level rises through the gap, the defect's charge goes from +2 to +1, then 0. (+2/+1) lies 2.52 eV above the valence-band top and 1.85 eV below the conduction-band bottom. (+1/0) lies 2.91 eV above the valence-band top and 1.45 eV below the conduction-band bottom. No negative state was found to be stable in the gap.", "Counting from the valence-band top, the study from r²SCAN's energies, in HSE06's gap of 4.0 eV, has (+2/+1) at 2.27 eV; (+1/0) at 2.68 eV. That puts (+2/+1) 1.74 eV and (+1/0) 1.33 eV below HSE06's conduction-band bottom.", "At a charge of +2, its 4 nearest Hf (at first 2.57 to 2.71 Å away) move about 0.2 Å outwards, and its 6 nearest O (at first 2.94 to 3.09 Å away) move about 0.15 Å inwards. At a charge of +1, with one unpaired electron and 39% of the atoms' spin on one Hf, its 4 nearest Hf (at first 2.57 to 2.71 Å away) move about 0.1 Å outwards, and its 6 nearest O (at first 2.94 to 3.09 Å away) move about 0.1 Å inwards. At a charge of 0, its 4 nearest Hf (at first 2.57 to 2.71 Å away) move by under 0.05 Å on average, and its 6 nearest O (at first 2.94 to 3.09 Å away) move about 0.05 Å inwards.", "No run was made at a negative charge, since the search stops where PBEsol shows no level of the defect's own for more electrons, so such a state isn't ruled out.", "The remaining notes are on the crystal's structure and ground state.", "Learned potentials relaxed some other structures of this formula and put them higher, and DFT didn't calculate them, so one may still be lower."]}, "run_times": {"this_property": ["Our DFT code, r²SCAN DFPT permittivity and Born charges with their ground state (12 atoms, 54 k-points, further k-points of its own for the field's response): 22 s on 4 vCPUs (AMD EPYC).", "Our DFT code, RPA@r²SCAN dielectric matrix at one q-point with its ground state (12 atoms, 4 k-points, 765 empty bands, 150 eV screening cutoff): 10 s on 16 vCPUs (AMD EPYC).", "Our DFT code, DD-RSH-CAM single point (12 atoms, 32 k-points): 20 s on 16 vCPUs (AMD EPYC).", "Our DFT code, DD-RSH-CAM's screened stand-in single point with band energies (12 atoms, 32 k-points, bands at 2 k-points): 40 s on 16 vCPUs (AMD EPYC).", "Our DFT code, r²SCAN single point (12 atoms, 54 k-points): 14 s on 4 vCPUs (Intel Xeon).", "Our DFT code, HSE06 single point with band energies (12 atoms, 32 k-points, bands at 2 k-points): 25 s on 16 vCPUs (AMD EPYC).", "Our DFT code, r²SCAN single point with band energies (12 atoms, 5×5×5 k-mesh, bands at 4 k-points): 9 s on 4 vCPUs (AMD EPYC).", "Our DFT code, r²SCAN DFPT Γ-point phonons, permittivity and Born charges with their ground state (12 atoms, 54 k-points, further k-points of its own for the field's response): 19 s on 16 vCPUs (AMD EPYC).", "pydefect, finite-size charge corrections, 8 runs: 2 to 3 s each on 4 vCPUs, summing to 20 s.", "Its runs, timed or not, include those on the perfect crystal, and the semilocal search for the defect's structures."]}}